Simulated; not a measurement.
{"formula": "Nb2BC", "space_group": "Cmcm", "property": "orbital make-up of the electronic states", "method": {"name": "r²SCAN, with Löwdin's projections of the states", "program": "our DFT code", "known_error": "In our tests on 61 crystals, our DFT code and VASP agreed within 0.05 eV on a centre and 1 point on a share nine times in ten, but another choice of orbitals often changes a share by 10 to 60% of itself, and typically moves a centre by 0.1 eV, or by 0.3 for an early metal's d and 0.7 for a metal's p."}, "notes": ["Our DFT code projects the states on free atoms' orbitals, made orthogonal by Löwdin's method, and our own script averages over energy, so counts and shares are approximate.", "A shell's centre is the mean energy of the middle 80% of its filled states, over all its element's atoms, and its marks are the means around their 10% and 90% points. Its count includes its share of the bonds, so a formally empty shell has one too.", "Energies are from the Fermi level, and states are counted down to −17 eV. A shell may have gaps between its marks, so its centre is a mean and needn't be a level. Weight in a distant band can pull a mark far out, and the centre too.", "Densities of states are of both spins, and are converged to about 5%, except beside narrow peaks and in dips. Those at the Fermi level are averaged over about 0.1 eV, so beside a steep edge they take in its tail.", "The rest of the states lies in shells that aren't named, such as most elements' outer s, or in no orbital, as between the atoms. Most metals' empty p shells aren't projected on, so their neighbours' counts and shares take in part of that weight."], "values": {"filled_shells": {"Nb 4d": {"electrons_per_atom": 4.0, "centre_eV": -3.61, "lower_mark_eV": null, "upper_mark_eV": -0.7}, "B 2p": {"electrons_per_atom": 2.5, "centre_eV": -4.35, "lower_mark_eV": null, "upper_mark_eV": -2.2}, "C 2p": {"electrons_per_atom": 3.2, "centre_eV": -4.51, "lower_mark_eV": -6.2, "upper_mark_eV": -2.4}}, "states_at_the_fermi_level_per_eV_per_atom": 0.34, "mean_states_per_eV_per_atom_in_ranges_from_the_fermi_level": {"−1.5 to 0 eV": 0.3, "−0.3 to 0 eV": 0.42, "0 to 0.3 eV": 0.38, "0 to 1.5 eV": 0.37}, "shares_at_the_fermi_level_percent": {"Nb 4d": 82, "C 2p": 10, "B 2p": 5, "the rest": 4}, "states_at_the_fermi_level_per_eV_per_atom_of_its_element": {"Nb 4d": 0.55, "B 2p": 0.066, "C 2p": 0.13}}, "structure": {"cell": {"a": 3.223, "b": 18.186, "c": 3.143}, "sites": [["Nb", "4c", 0, 0.0718, 0.25], ["Nb", "4c", 0, 0.3077, 0.25], ["B", "4c", 0, 0.4744, 0.25], ["C", "4c", 0, 0.1894, 0.25]], "relaxed_in": "r²SCAN", "starting_structure": "a calculated one from the Alexandria database"}, "ground_state": {"method": "r²SCAN", "program": "our DFT code", "energy_above_hull_meV_per_atom": 33, "magnetic_order": "none"}, "notes_on_the_results": {"notes": ["Part of Nb 4d lies far down, among the s bands, which pull its lower mark down to −8.5 eV, so that isn't given as a value.", "Part of B 2p lies far down, among the s bands, which pull its lower mark down to −8.5 eV, so that isn't given as a value.", "Within 1.5 eV of the Fermi level the density of states, per eV and atom and averaged over about 0.1 eV, is highest (0.48) at −0.25 eV. Within 1.5 eV of the Fermi level it is lowest (0.17) at −1.00 eV."]}, "run_times": {"this_property": ["Our DFT code, r²SCAN single point with density of states (8 atoms, 11×11×11 k-mesh, 21×21×21 k-mesh for the density of states): 38 s on 16 vCPUs (AMD EPYC)."]}}